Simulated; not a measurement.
{"fragment": "IrO(EtCp)", "formula": "IrC7H9O", "abbreviations": {"EtCp": "ethylcyclopentadienyl, C7H9"}, "face": "Ir(111)", "about": "Part of a network of reactions for the thermal atomic layer deposition of Ir on itself. The slab was cut from the crystal at rev-vdW-DF2's lattice (a = 3.859 Å), and is 11.1 Å thick, with its lowest 67% of atoms held. In rev-vdW-DF2's tests of this slab with Cl, CO and an adatom, a finer k-mesh than the energies' moved an energy of adsorption by up to 0.02 eV (1.0%), a wider cell (where the site was the same) by 0.05 eV (2.3%), and more held layers by 0.06 eV (2.9%), where the percentages are of those energies' mean size.", "method": "Plane-wave PAW DFT. rev-vdW-DF2 made the structures and vibrations, from starts that learned potentials proposed, and r²SCAN+rVV10, optB88-vdW and RPBE are single points on those structures. optB88-vdW is close kin to rev-vdW-DF2, so their agreement shows little, and RPBE has no dispersion, so it binds large fragments too weakly. A star marks what is adsorbed. Each fragment is alone in its cell on a clean face, where a film that grows is crowded and rough. Energies are electronic, with no zero-point energy unless they say so. The slab is Ir96, with its lowest 64 atoms held, in a cell of 1.03 nm² by 30 Å, with a dipole correction. Its k-mesh is 2×2 shifted for structures and 3×3 shifted for energies, which are extrapolated from a Gaussian smearing of 0.2 eV. Each energy had a search for lower electronic states. rev-vdW-DF2's also tested for a magnet, and the other methods have spin only where it found one. Free molecules and solids were relaxed in rev-vdW-DF2 too, in cells and meshes of their own, and each method has one cutoff for them and the slab. Atoms count as bonded within 1.22 times the sum of their covalent radii plus 0.1 Å, and hollows of different stacking aren't told apart. Wavenumbers are with the slab held still, so by the reduced mass the stretch of a bond to one of its atoms is too low, by up to about half where that atom is much the lighter.", "search": "The learned potential PET-MAD relaxed 64 starts, which were made by docking it at random sites. It then tried 32 changes to the lowest. Another learned potential relaxed 96 more starts. DFT relaxed 6 of the proposed structures. Its state came from none of those searches' starts, but from a second search or a saddle's descent.", "known_errors": ["Against 9 binding energies of H, O and small molecules on Ru, Rh and Ir, derived from measurements, the mean absolute error was 0.33 eV (29% of the mean size) in rev-vdW-DF2, 0.49 (43%) in r²SCAN+rVV10, 0.33 (29%) in optB88-vdW and 0.29 (25%) in RPBE. In rev-vdW-DF2, all of them were too strong. RPBE's error is mostly that of NH₃ and two alkanes, which it binds too weakly or not at all. In rev-vdW-DF2, 7 differences between them of over 0.2 eV (0.61 on average) were 25% off, and 100% had the right sign. So rev-vdW-DF2 missed our pass mark (0.2 eV and 25%, with differences under 50% off and 85% right in sign). Trends between faces are barely tested. No measured case had a halogen, a precursor or a large ligand, or was on Mo or a compound.", "In all 26 whole reactions that were checked against tabulated enthalpies (of metal halides, carbonyls and RuO₄), all four methods put the way from the gaseous precursor to the film too far uphill, by a mean 1.6 to 1.9 eV a molecule (47% to 57% of the mean size). Their spread doesn't show this error, and how it's shared among the steps is unknown.", "A random 75 early fragments were searched again, about three times as hard and from another seed. In rev-vdW-DF2 that found a state over 0.1 eV lower (3% of a mean formation energy) in 6 of them, by at most 0.8 eV. The larger ones among them had had about 50 to 65 starts on PET-MAD, where later ones have 112."], "formation_energy_eV": {"reaction": "Ir(solid) + 7 CH4(g) + H2O(g) → IrO(EtCp)* + 10.5 H2(g)", "rev-vdW-DF2": 6.52, "r²SCAN+rVV10": 7.18, "optB88-vdW": 6.49, "RPBE": 9.16, "range": "2.67 eV, 36% of their mean size (0.69 eV without RPBE)", "signs": "agree"}, "in_rev-vdW-DF2": {"bonded": "Ir to 3 Ir; C to 1 Ir (×4)", "bonds_to_the_slab_Å": {"Ir1–Ir(s)": [2.47, 2.49, 2.98], "C9–Ir(s)": [2.13], "C10–Ir(s)": [2.22], "C12–Ir(s)": [2.18], "C16–Ir(s)": [2.16]}, "own_bonds_Å": {"C2–C6": 1.53, "C6–C9": 1.52, "C9–C10": 1.5, "C10–C12": 1.44, "Ir1–C14": 2.08, "C12–C14": 1.51, "C9–C16": 1.52, "C14–C16": 1.51, "Ir1–O18": 1.73}, "bader_charge_e": -0.14, "bader_charges_e": {"Ir1": 0.66, "C2": 0.02, "C6": 0.06, "C9": -0.07, "C10": -0.1, "C12": -0.08, "C14": -0.1, "C16": -0.09, "O18": -0.67}, "work_function_eV": {"clean": 5.75, "with_it": 5.0}, "d_band_centre_of_the_bonded_atoms_when_clean_eV": -2.13, "largest_move_of_a_slab_atom_Å": 0.21, "wavenumbers_cm-1": "57 77 80 108 134 136 150 157 187 228 248 260 329 361 438 467 589 610 730 740 768 817 853 881 905 917 929 954 961 1002 1015 1024 1033 1096 1154 1177 1203 1260 1283 1295 1308 1356 1416 1445 1447 2859 2915 2941 2950 3004 3010 3013 3015 3076", "poses_and_their_eV_above_it_on_the_structures_mesh": [["Ir to 3 Ir; C to 1 Ir (×4)", 0.0], ["Ir to 3 Ir; O to 2 Ir", 0.17], ["Ir to 3 Ir; O to 2 Ir", 0.22], ["Ir to 3 Ir; O to 1 Ir", 0.26], ["Ir to 3 Ir; O to 2 Ir", 0.26]], "structure_Å": "Ir1 0.00 0.00 2.04; C2 -1.21 4.78 4.54; H3 -2.17 4.30 4.78; H4 -0.41 4.08 4.79; H5 -1.11 5.65 5.21; C6 -1.15 5.23 3.08; H7 -1.94 5.98 2.88; H8 -0.19 5.74 2.88; C9 -1.31 4.07 2.11; C10 -2.62 3.34 2.14; H11 -3.54 3.87 2.44; C12 -2.42 1.93 2.34; H13 -3.19 1.28 2.75; C14 -0.97 1.72 2.71; H15 -0.86 1.58 3.80; C16 -0.28 2.95 2.18; H17 0.67 3.22 2.65; O18 0.14 -1.08 3.39; Ir(s) -1.40 -0.14 0.02; Ir(s) 0.10 2.30 0.16; Ir(s) 1.49 -0.11 0.05; Ir(s) -1.29 4.65 0.06; Ir(s) -2.72 2.26 0.20"}, "notes_on_the_results": {"doubts": ["It has a ring that lies on the slab, and holds its Ir by only one carbon, so it's well on the way to splitting."]}, "run_times": ["a search for a fragment's poses with the learned potential PET-MAD (114 atoms): 383 s on 16 vCPUs (AMD EPYC).", "relaxations with a learned potential, and not DFT (114 atoms): 22 s on one shared H100.", "rev-vdW-DF2 relaxation of a slab, 7 runs (96 to 114 atoms): 58 to 673 s each on 16 vCPUs (AMD EPYC).", "rev-vdW-DF2 single point on a slab, with a search for lower electronic states, 3 runs (96 to 114 atoms): 37 to 701 s each on 16 vCPUs (AMD EPYC, Intel Xeon).", "r²SCAN+rVV10 single point on a slab, with a search for lower electronic states, 2 runs (96 to 114 atoms): 276 to 295 s each on 16 vCPUs (AMD EPYC).", "optB88-vdW single point on a slab, with a search for lower electronic states, 2 runs (96 to 114 atoms): 70 to 105 s each on 16 vCPUs (AMD EPYC).", "RPBE single point on a slab, with a search for lower electronic states, 2 runs (96 to 114 atoms): 52 to 71 s each on 16 vCPUs (AMD EPYC).", "rev-vdW-DF2 force constants of an adsorbate by finite differences in the DFT code, 3 runs (114 atoms): 967 to 1,663 s each on 16 vCPUs (AMD EPYC, Intel Xeon)."]}